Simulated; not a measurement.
{"formula": "La8Co3Rh", "space_group": "Cm", "property": "electric field gradients and quadrupole couplings", "method": {"name": "r²SCAN", "program": "dft", "known_error": "In our tests on 74 crystals, 83 quadrupole couplings of various elements lay typically 10% from the measured ones, and within 25% four times in five, though small ones can be far off."}, "notes": ["The gradients are for atoms at rest. Vzz is the tensor's principal value of largest size. A coupling is the size of eQVzz/h, for the isotope's tabulated quadrupole moment Q (Stone, IAEA, INDC(NDS)-0833, 2021). A site's number counts its element's sites in the structure's order.", "The remaining notes are on the crystal's structure and ground state.", "r²SCAN puts the magnetic metals Cr, Fe and Co too low in energy beside many of their compounds, so one that has been made can seem unstable, most of all where that element is among its competing phases."], "caution": "Some of these results are doubtful; see the notes after them.", "values": {"sites": {"La1": {"Vzz_1e21_V_per_m2": 17.6, "asymmetry": 0.0, "isotope": "139La", "quadrupole_coupling_size_MHz": 87.6, "highest_NQR_line_MHz": 18.8}, "La2": {"Vzz_1e21_V_per_m2": 11.4, "asymmetry": 0.35, "isotope": "139La", "quadrupole_coupling_size_MHz": 56.6, "highest_NQR_line_MHz": 12.0}, "La3": {"Vzz_1e21_V_per_m2": 12.8, "asymmetry": 0.62, "isotope": "139La", "quadrupole_coupling_size_MHz": 63.8, "highest_NQR_line_MHz": 13.1}, "La4": {"Vzz_1e21_V_per_m2": 15.2, "asymmetry": 0.03, "isotope": "139La", "quadrupole_coupling_size_MHz": 75.7, "highest_NQR_line_MHz": 16.2}, "La5": {"Vzz_1e21_V_per_m2": -4.72, "asymmetry": 0.57, "isotope": "139La", "quadrupole_coupling_size_MHz": 23.5, "highest_NQR_line_MHz": 4.87}, "La6": {"Vzz_1e21_V_per_m2": -2.23, "asymmetry": 0.21, "isotope": "139La", "quadrupole_coupling_size_MHz": 11.1, "highest_NQR_line_MHz": 2.36}, "La7": {"Vzz_1e21_V_per_m2": -3.78, "asymmetry": 0.78, "isotope": "139La", "quadrupole_coupling_size_MHz": 18.8, "highest_NQR_line_MHz": 3.78}, "La8": {"Vzz_1e21_V_per_m2": -4.22, "asymmetry": 0.28, "isotope": "139La", "quadrupole_coupling_size_MHz": 21.0, "highest_NQR_line_MHz": 4.47}, "Co1": {"Vzz_1e21_V_per_m2": -4.1, "asymmetry": 0.88, "Vzz_axis": "at 85° to its shortest bond (to La)", "isotope": "59Co", "quadrupole_coupling_size_MHz": 41.6, "highest_NQR_line_MHz": 8.17}, "Co2": {"Vzz_1e21_V_per_m2": 2.09, "asymmetry": 0.06, "Vzz_axis": "at 15° to its shortest bond (to La)", "isotope": "59Co", "quadrupole_coupling_size_MHz": 21.2, "highest_NQR_line_MHz": 4.55}, "Co3": {"Vzz_1e21_V_per_m2": 2.9, "asymmetry": 0.23, "Vzz_axis": "towards a neighbouring La", "isotope": "59Co", "quadrupole_coupling_size_MHz": 29.5, "highest_NQR_line_MHz": 6.29}, "Rh": {"Vzz_1e21_V_per_m2": 3.47, "asymmetry": 0.09}}}, "structure": {"cell": {"a": 16.814, "b": 5.578, "c": 8.95, "beta": 108.33}, "sites": [["La", "2a", 0, 0, 0], ["La", "2a", 0.1002, 0, 0.6716], ["La", "2a", 0.2053, 0, 0.3613], ["La", "2a", 0.3071, 0, 1.0083], ["La", "2a", 0.4313, 0, 0.6889], ["La", "2a", 0.54, 0, 0.3174], ["La", "2a", 0.7751, 0, 0.706], ["La", "2a", 0.8847, 0, 0.3476], ["Co", "2a", 0.0554, 0, 0.3193], ["Co", "2a", 0.261, 0, 0.7193], ["Co", "2a", 0.9511, 0, 0.7181], ["Rh", "2a", 0.3665, 0, 0.3272]], "relaxed_in": "r²SCAN", "starting_structure": "a calculated one from the Alexandria database"}, "ground_state": {"method": "r²SCAN", "program": "dft", "energy_above_hull_meV_per_atom": 143, "magnetic_order": "none"}, "notes_on_the_results": {"notes": ["By Löwdin's projections, Co1's d orbitals hold 8.01 electrons, and dxy + dx²−y² − (dxz + dyz)/2 − dz² is −0.02, with z along the axis of Vzz; Co2's d orbitals hold 8.01 electrons, and dxy + dx²−y² − (dxz + dyz)/2 − dz² is +0.05, with z along the axis of Vzz; Co3's d orbitals hold 8.01 electrons, and dxy + dx²−y² − (dxz + dyz)/2 − dz² is +0.08, with z along the axis of Vzz. These counts move charge from anions to cations, so they compare only between sites with like neighbours, and to about 0.03 electron. A positive imbalance makes Vzz more positive, but uneven p orbitals, which aren't counted, often outweigh it.", "At La1, La2, La3, La4, La5, La6, La7, La8 and Rh, a coarser mesh of k-points may change the gradient by up to a quarter, or by 0.04 × 10²¹ V/m² where it is small.", "Where the asymmetry is near 1, Vzz's sign and axis say little."]}, "run_times": {"this_property": ["r²SCAN single point with electric field gradients, 2 runs (12 atoms): 81 s (225 k-points) and 1.8 min (525 k-points) on 16 vCPUs (Intel Xeon).", "r²SCAN single point (12 atoms, 225 k-points): 73 s on 16 vCPUs (Intel Xeon).", "Together these used 70 vCPU-minutes."]}}